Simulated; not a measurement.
{"formula": "Cs2IrOCl5", "space_group": "Cmcm", "property": "phonon spectrum", "method": {"name": "harmonic phonons by finite displacements in r²SCAN+rVV10", "program": "The DFT code for the forces and phonopy 4.13 for the interpolation, with our own scripts for the force constants and sums", "known_error": "In our tests of r²SCAN on magnetic insulators, mostly with a U, the highest optical frequency at Γ, without any longitudinal shift, was typically 1% from the measured one and at worst 35% (17 crystals), and the entropy, which lacks the spins' part, up to 22% too low (4)."}, "notes": ["The force constants are from frozen waves at 8 distinct wavevectors, on a superlattice that is at least 14 Å across.", "Its magnetic state has less symmetry than its space group, as has any distortion that comes with it, which can split modes, and where it makes two kinds of one named point, the softer is listed.", "The LO–TO splitting is from Born charges and ε∞ found by perturbation theory with PBEsol+U, on the crystal as relaxed in PBEsol+U, with a U of 2.5 eV on Ir, so the longitudinal modes and the highest frequency are less sure than the rest.", "The optical frequencies at Γ are without the shift of the longitudinal modes.", "The sums over the modes are given whether or not the crystal survives to each temperature, and leave out anharmonicity, thermal expansion and the spins' part.", "An instability between the calculated wavevectors could be missed, as could a weak one to a uniform strain.", "The Debye temperature is that of a Debye spectrum with the same mean frequency, and can lie far from the usual one, which rests on the sound waves.", "The dispersion's lines are in the reciprocal axes of the conventional cell, and run from Γ up to the wave that doubles the primitive cell. A point with * is interpolated, which is least sure for the lowest branches, and can make a real mode imaginary. At ζ = 0 the longitudinal modes have their shift for that direction. The moments make some equivalent directions unlike. Each line is only one of those, and its indices don't say which.", "Wavevectors q are in the reciprocal axes of the conventional cell. After ≡ comes the shortest equivalent one.", "The values leave out spin–orbit coupling.", "The remaining notes are on the crystal's structure and ground state.", "Without a U, the gap in r²SCAN+rVV10 of a compound with moments on an open d shell can be several times too narrow.", "The magnetic orders were compared without spin–orbit coupling, which is strong on Ir, and can change which is lowest.", "r²SCAN+rVV10 can choose the wrong magnetic order, or give one to a crystal that really has none."], "caution": "The crystal's structure or ground state is in some doubt; see the notes after the results.", "structure": {"cell": {"a": 7.086, "b": 16.304, "c": 8.526}, "sites": [["Cs", "4c", 0, 0.0316, 0.25], ["Cs", "4c", 0, 0.7255, 0.25], ["Ir", "4c", 0, 0.3896, 0.25], ["O", "4c", 0, 0.4987, 0.25], ["Cl", "4c", 0, 0.2419, 0.25], ["Cl", "16h", 0.2351, 0.3832, 0.0554]], "relaxed_in": "r²SCAN+rVV10", "starting_structure": "a calculated one from the Materials Project"}, "values": {"has_imaginary_modes": false, "highest_frequency_cm-1": 822, "optical_frequencies_at_gamma_cm-1": [24, 35, 44, 46, 46, 50, 51, 53, 59, 62, 65, 65, 71, 76, 77, 80, 81, 82, 84, 85, 97, 144, 145, 146, 153, 160, 161, 165, 166, 178, 180, 180, 180, 181, 183, 231, 235, 243, 250, 265, 273, 300, 301, 307, 307, 308, 310, 331, 333, 819, 819], "highest_longitudinal_frequency_at_gamma_cm-1": 822, "frequencies_at_zone_boundary_cm-1": {"q = (1, 0, 0) ≡ (0, 1, 0)": [22, 27, 30, 32, 38, 39, 40, 43, 44, 46, 57, 59, 64, 66, 66, 67, 76, 78, 79, 82, 84, 84, 90, 94, 142, 146, 146, 153, 158, 163, 164, 166, 179, 179, 179, 180, 183, 186, 231, 234, 243, 249, 266, 285, 300, 301, 307, 307, 308, 310, 332, 333, 820, 822], "q = (1, 0, 1/2) ≡ (0, 1, 1/2)": [24, 24, 33, 33, 42, 42, 43, 43, 57, 57, 58, 58, 60, 60, 67, 67, 72, 72, 79, 79, 84, 84, 93, 93, 144, 144, 149, 149, 161, 161, 165, 165, 179, 179, 180, 180, 183, 183, 233, 233, 247, 247, 269, 269, 301, 301, 307, 307, 315, 315, 333, 333, 820, 820], "q = (0, 0, 1/2)": [26, 26, 29, 29, 42, 42, 43, 43, 44, 44, 60, 60, 60, 60, 68, 68, 76, 76, 82, 82, 86, 86, 91, 91, 144, 144, 149, 149, 161, 161, 166, 166, 179, 179, 180, 180, 182, 182, 233, 233, 248, 248, 268, 268, 300, 300, 307, 307, 320, 320, 332, 332, 819, 819], "q = (1/2, 1/2, 0)": [28, 34, 35, 36, 40, 44, 47, 49, 50, 50, 53, 62, 64, 65, 66, 70, 70, 72, 74, 76, 95, 95, 95, 95, 141, 144, 146, 154, 161, 161, 162, 165, 177, 177, 178, 180, 182, 182, 232, 238, 243, 249, 267, 268, 299, 301, 309, 310, 310, 319, 331, 331, 819, 820], "q = (1/2, 1/2, 1/2)": [30, 30, 32, 32, 46, 46, 48, 48, 55, 55, 57, 57, 61, 61, 65, 65, 72, 72, 75, 75, 93, 93, 97, 97, 142, 142, 150, 150, 161, 161, 163, 163, 177, 177, 180, 180, 181, 181, 235, 235, 247, 247, 269, 269, 301, 301, 308, 308, 311, 311, 331, 331, 820, 820]}, "dispersion_cm-1": {"(ζ, 0, 0)": {"ζ = 0": [0, 0, 0, 24, 35, 44, 45, 50, 51, 53, 53, 59, 65, 65, 65, 71, 76, 77, 80, 81, 82, 84, 85, 106, 144, 145, 146, 153, 160, 161, 165, 166, 178, 179, 180, 181, 181, 183, 231, 238, 243, 250, 265, 273, 300, 307, 307, 308, 310, 320, 331, 333, 819, 819], "ζ = 1/2*": [29, 34, 35, 37, 41, 42, 47, 49, 51, 52, 52, 58, 63, 66, 66, 71, 72, 73, 73, 74, 95, 95, 95, 95, 141, 143, 146, 154, 161, 162, 162, 165, 177, 177, 178, 180, 181, 183, 232, 238, 243, 249, 267, 268, 299, 301, 309, 309, 310, 320, 331, 331, 819, 820], "ζ = 1": [22, 27, 30, 32, 38, 39, 40, 43, 44, 46, 57, 59, 64, 66, 66, 67, 76, 78, 79, 82, 84, 84, 90, 94, 142, 146, 146, 153, 158, 163, 164, 166, 179, 179, 179, 180, 183, 186, 231, 234, 243, 249, 266, 285, 300, 301, 307, 307, 308, 310, 332, 333, 820, 822]}, "(0, ζ, 0)": {"ζ = 0": [0, 0, 0, 24, 35, 44, 45, 46, 50, 51, 53, 59, 62, 65, 68, 71, 76, 77, 81, 82, 84, 85, 90, 97, 144, 145, 146, 153, 160, 161, 165, 166, 178, 179, 180, 180, 183, 184, 231, 235, 243, 250, 265, 285, 300, 301, 307, 307, 308, 310, 332, 333, 819, 822], "ζ = 1/2*": [13, 16, 24, 28, 35, 43, 44, 45, 45, 49, 55, 60, 64, 65, 68, 70, 72, 78, 81, 83, 84, 86, 87, 96, 143, 145, 146, 153, 159, 162, 165, 166, 178, 179, 180, 180, 183, 185, 231, 235, 243, 250, 266, 285, 300, 301, 307, 307, 308, 310, 332, 333, 820, 822], "ζ = 1": [22, 27, 30, 32, 38, 39, 40, 43, 44, 46, 57, 59, 64, 66, 66, 67, 76, 78, 79, 82, 84, 84, 90, 94, 142, 146, 146, 153, 158, 163, 164, 166, 179, 179, 179, 180, 183, 186, 231, 234, 243, 249, 266, 285, 300, 301, 307, 307, 308, 310, 332, 333, 820, 822]}, "(0, 0, ζ)": {"ζ = 0": [0, 0, 0, 24, 35, 44, 45, 46, 51, 53, 53, 62, 65, 65, 65, 71, 76, 80, 81, 82, 83, 84, 85, 97, 144, 145, 146, 153, 160, 161, 165, 166, 178, 180, 180, 180, 181, 183, 231, 235, 247, 250, 265, 273, 300, 301, 307, 307, 310, 324, 331, 333, 819, 819], "ζ = 1/4*": [13, 16, 24, 31, 34, 39, 44, 45, 50, 51, 57, 61, 63, 65, 66, 67, 76, 79, 81, 83, 84, 85, 87, 95, 144, 144, 147, 152, 160, 161, 165, 166, 178, 180, 180, 180, 181, 183, 231, 234, 247, 249, 266, 271, 300, 301, 307, 307, 314, 323, 332, 333, 819, 819], "ζ = 1/2": [26, 26, 29, 29, 42, 42, 43, 43, 44, 44, 60, 60, 60, 60, 68, 68, 76, 76, 82, 82, 86, 86, 91, 91, 144, 144, 149, 149, 161, 161, 166, 166, 179, 179, 180, 180, 182, 182, 233, 233, 248, 248, 268, 268, 300, 300, 307, 307, 320, 320, 332, 332, 819, 819]}}, "density_of_states": {"bin_width_cm-1": 50, "percent_of_modes": [16, 29, 6, 20, 7, 4, 15, 0, 0, 0, 0, 0, 0, 0, 0, 0, 4]}, "mean_frequency_cm-1": 174, "mean_frequency_by_element_cm-1": {"Cs": 59, "Ir": 147, "O": 395, "Cl": 182}, "debye_temperature_of_the_mean_frequency_K": 334, "widest_gap_cm-1": 486, "branch_groups": [{"branches": 24, "range_cm-1": [0, 106], "kinetic_energy_percent": {"Cs": 49, "Cl": 33, "Ir": 14}}, {"branches": 8, "range_cm-1": [141, 166], "kinetic_energy_percent": {"Cl": 94}}, {"branches": 6, "range_cm-1": [177, 186], "kinetic_energy_percent": {"Cl": 85, "Ir": 13}}, {"branches": 4, "range_cm-1": [231, 250], "kinetic_energy_percent": {"O": 76, "Cl": 13, "Ir": 11}}, {"branches": 2, "range_cm-1": [265, 285], "kinetic_energy_percent": {"Cl": 92}}, {"branches": 6, "range_cm-1": [299, 324], "kinetic_energy_percent": {"Cl": 84, "Ir": 15}}, {"branches": 2, "range_cm-1": [330, 333], "kinetic_energy_percent": {"Cl": 97}}, {"branches": 2, "range_cm-1": [819, 822], "kinetic_energy_percent": {"O": 93}}], "zero_point_energy_meV_per_atom": 32.4, "vibrational_free_energy_meV_per_atom": {"50 K": 31, "100 K": 24, "200 K": 0, "298 K": -35, "600 K": -186, "1000 K": -444}, "vibrational_entropy_J_per_K_mol_atoms": {"50 K": 7.6, "100 K": 16.7, "200 K": 30.0, "298 K": 38.8, "600 K": 55.4, "1000 K": 68.0}, "isochoric_heat_capacity_J_per_K_mol_atoms": {"50 K": 10.1, "100 K": 16.4, "200 K": 21.3, "298 K": 22.9, "600 K": 24.3, "1000 K": 24.7}, "isochoric_specific_heat_at_298_K_J_per_g_K": 0.317, "mean_on_site_force_constant_N_per_m": {"Cs": 31, "Ir": 487, "O": 226, "Cl": 87}, "rms_displacement_along_one_axis_at_298_K_Å": {"Cs": 0.162, "Ir": 0.126, "O": 0.181, "Cl": 0.163}, "rms_displacement_along_one_axis_at_0_K_Å": {"Cs": 0.05, "Ir": 0.037, "O": 0.074, "Cl": 0.063}, "rms_displacement_by_axis_at_298_K_Å": {"Cs": {"a": 0.158, "b": 0.16, "c": 0.166}, "Ir": {"a": 0.124, "b": 0.129, "c": 0.125}, "O": {"a": 0.219, "b": 0.134, "c": 0.18}, "Cl": {"a": 0.144, "b": 0.18, "c": 0.162}}}, "ground_state": {"method": "r²SCAN+rVV10", "program": "dft", "energy_above_hull_meV_per_atom": 34, "magnetic_order": "antiferromagnetic"}, "notes_on_the_results": {"notes": ["The zone's boundary is listed only where a wave doubles the cell. The softest mode there has 52% of its kinetic energy on Cs, 28% on Cl and 15% on Ir, and moves the atoms mostly along c. O moves furthest.", "The forces are those of its calculated antiferromagnetic order at 0 K.", "The remaining notes are on the crystal's structure and ground state.", "By the formula's charges, its Ir has four 5d electrons, and in an octahedron spin–orbit coupling usually leaves such an ion with no moment (J = 0). So the real crystal may well have no moments on Ir, and no order of them. In our tests K₂OsBr₆ and Ba₂YIrO₆ kept their moments even with the coupling, though both are really non-magnetic (Warzanowski et al., doi:10.1103/PhysRevB.108.125120, 2023; and Hammerath et al., arXiv:1707.06027, 2017)."]}, "run_times": {"this_property": ["r²SCAN+rVV10 single point, 137 runs (spin-polarised): from 19 s (36 atoms, 24 k-points) to 73 s (72 atoms, 12 k-points) on 16 vCPUs (AMD EPYC), summing to 1.9 h.", "PBEsol+U single point, 3 runs (36 atoms, spin-polarised): from 12 s (12 k-points) to 30 s (48 k-points) on 16 vCPUs (AMD EPYC), summing to 55 s.", "PBEsol+U search for the lowest filling of the orbitals (36 atoms, 4 k-points, spin-polarised, light settings): 19 s on 4 vCPUs (AMD EPYC).", "PBEsol+U relaxation (36 atoms, 12 k-points, spin-polarised, 5 steps): 28 s on 16 vCPUs (AMD EPYC).", "PBEsol+U single point with band energies, 2 runs (36 atoms, 48 k-points, spin-polarised): 83 s (bands at 50 k-points) and 92 s (bands at 47 k-points) on 16 vCPUs (AMD EPYC).", "PBEsol+U DFPT permittivity and Born charges with their ground state (36 atoms, 24 k-points, further k-points of its own for the field's response, spin-polarised): 2.9 min on 16 vCPUs (AMD EPYC).", "phonopy, phonon spectrum and thermal properties from given force constants (18 atoms): 4 s on 4 vCPUs (AMD EPYC).", "phonopy, phonon density of states from given force constants (18 atoms): 2 s on 4 vCPUs (AMD EPYC).", "phonopy, phonon dispersion from given force constants (18 atoms): 2 s on 4 vCPUs (AMD EPYC).", "Together these used 32 vCPU-hours."]}}